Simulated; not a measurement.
{"formula": "C12H8O14Sr2", "space_group": "P-1", "property": "relaxed structure and formation energy", "method": {"name": "r²SCAN+rVV10", "program": "dft", "known_error": "On molecular and organic crystals with hydrogen in our tests, none with a Hubbard U, it put 14 formation energies 0.1 eV per atom below their measured enthalpies, and made volumes 5% too small, on average. Its competing phases and elements may have used any of our builds. Put on one zero, their energies agreed within 0.13 meV per atom in nine of ten, but about one magnetic run in fifty ended in another state."}, "notes": ["The hull is built from a list of measured and predicted phases of these elements, in the same method. Most of those were relaxed by a learned potential and then loosely by DFT, which in a few left the potential's cell as it was.", "The formation energy leaves out zero-point energy, which matters with so much hydrogen.", "An organic compound can lie far above the hull and still keep, since its bonds change only over high barriers.", "The groups are judged by their atoms' distances, and leave out bonds to metals.", "A label such as H1 counts that element's sites, in the structure's order.", "Our list of phases has no other structure of this formula, so none was compared.", "The gap in r²SCAN+rVV10 is typically 20 to 30% too narrow, by our tests."], "structure": {"cell": {"a": 7.002, "b": 7.718, "c": 7.965, "alpha": 99.12, "beta": 107.92, "gamma": 103.03}, "sites": [["Sr", "2i", 0.1628, 0.3507, 0.3682], ["H", "2i", 0.1208, 0.9075, 0.3912], ["H", "2i", 0.158, 0.6646, 0.1381], ["H", "2i", 0.385, 0.6879, 0.2752], ["H", "2i", 0.4414, 0.2899, 0.9362], ["C", "2i", 0.027, 0.9333, 0.0616], ["C", "2i", 0.291, 0.0291, 0.6392], ["C", "2i", 0.3515, 0.6638, 0.7122], ["C", "2i", 0.3948, 0.0065, 0.8232], ["C", "2i", 0.4246, 0.8401, 0.857], ["C", "2i", 0.4693, 0.1636, 0.9659], ["O", "2i", 0.0195, 0.7768, 0.9857], ["O", "2i", 0.0745, -0.0023, 0.2303], ["O", "2i", 0.1715, 0.5582, 0.6776], ["O", "2i", 0.1631, 0.8791, 0.5174], ["O", "2i", 0.2401, 0.6125, 0.2293], ["O", "2i", 0.3261, 0.1811, 0.6063], ["O", "2i", 0.4767, 0.629, 0.638]], "relaxed_in": "r²SCAN+rVV10", "before_relaxation": {"source": "a measured one from the Crystallography Open Database", "space_group": "P-1", "cell": {"a": 7.069, "b": 7.848, "c": 7.977, "alpha": 99.94, "beta": 107.92, "gamma": 101.82}, "sites": [["Sr", "2i", 0.1675, 0.3517, 0.3681], ["H", "2i", 0.134, 0.914, 0.41], ["H", "2i", 0.161, 0.647, 0.143], ["H", "2i", 0.3594, 0.667, 0.265], ["H", "2i", 0.4505, 0.2721, 0.949], ["C", "2i", 0.0262, 0.9355, 0.062], ["C", "2i", 0.2942, 0.0365, 0.641], ["C", "2i", 0.3507, 0.6713, 0.7068], ["C", "2i", 0.3969, 0.0104, 0.8244], ["C", "2i", 0.4246, 0.8447, 0.8538], ["C", "2i", 0.4712, 0.1632, 0.9701], ["O", "2i", 0.0112, 0.7781, 0.9877], ["O", "2i", 0.0802, 0.0049, 0.2313], ["O", "2i", 0.1716, 0.573, 0.6698], ["O", "2i", 0.1738, 0.8896, 0.5169], ["O", "2i", 0.2356, 0.6042, 0.2225], ["O", "2i", 0.3239, 0.187, 0.613], ["O", "2i", 0.4746, 0.6308, 0.6341]]}}, "values": {"formation_energy_eV_per_atom": -1.18, "energy_above_hull_meV_per_atom": 104, "cohesive_energy_eV_per_atom": 5.48, "band_gap_eV": 2.89, "gap_is_direct": false, "least_direct_gap_eV": 2.91, "density_g_per_cm3": 2.37, "volume_Å3_per_atom": 10.74, "magnetic_order": "none", "covalent_groups_of_non_metals_per_formula_unit": {"C10H4O8": 1, "H2O": 2, "C2O4": 1}, "dimensions_of_bonding": 3, "is_polar": false, "nearest_neighbours_Å": {"H–O": 0.97, "H–C": 1.08, "C–O": 1.23, "C–C": 1.39, "Sr–O": 2.49}, "neighbours": {"Sr": "9 O at 2.49 to 3.03 Å", "H1": "1 O at 1.03 Å, facing 1 O at 1.54 Å (O–H···O 166°)", "H2 and H3": "1 O at 0.97 to 0.98 Å, facing 1 O at 1.78 to 1.90 Å (O–H···O 172 to 175°)", "H4": "1 C at 1.08 Å", "C1, C2 and C3": "2 O at 1.23 to 1.31 Å (123 to 127° apart) and 1 C at 1.48 to 1.56 Å", "C4 and C5": "3 C at 1.39 to 1.51 Å", "C6": "1 H at 1.08 Å and 2 C at 1.39 Å (C–C–C 121°)", "O1, O2 and O6": "1 C at 1.23 to 1.27 Å and 1 Sr at 2.60 to 2.62 Å", "O3 and O7": "1 C at 1.25 to 1.26 Å and 2 Sr at 2.51 to 2.75 Å", "O4": "1 H at 1.03 Å, 1 C at 1.31 Å and 1 Sr at 3.03 Å", "O5": "2 H at 0.97 and 0.98 Å (108° apart) and 1 Sr at 2.49 Å"}, "shortest_distances_of_other_pairs_Å": {"Sr–C": 3.05}, "lowest_mixture_of_other_formulas": [{"formula": "H2O", "space_group": "R-3", "share_of_atoms": 0.333, "formation_energy_eV_per_atom": -1.067, "structure_is_from": "the Materials Project"}, {"formula": "SrCO3", "space_group": "Pnma", "share_of_atoms": 0.278, "formation_energy_eV_per_atom": -2.512, "structure_is_from": "the Materials Project"}, {"formula": "C", "share_of_atoms": 0.222}, {"formula": "CO2", "space_group": "Pa-3", "share_of_atoms": 0.167, "formation_energy_eV_per_atom": -1.384, "structure_is_from": "the Materials Project"}], "energy_above_that_mixture_meV_per_atom": 104}, "measured": ["Measured at 295 K: a = 7.069 Å, b = 7.848 Å, c = 7.977 Å, α = 99.94°, β = 107.92° and γ = 101.82° (Lifa et al., Acta Crystallographica C, 2021; COD 2022314). The relaxed volume is 3.0% smaller. In the measured cell, the relaxed fractional coordinates put every atom but H within 0.15 Å of its measured place, and every H within 0.21 Å. A measured place of H is often rough, above all where it was found with X-rays, which hardly see H and put it too near the atom that it is bonded to.", "Measured: volume 11.08 Å³/atom (295 K, diffraction)."], "notes_on_the_results": {"notes": ["DFT reaches this structure both by itself and after a learned potential has taken the relaxation's first steps. No distortion of lower symmetry was looked for, except any that an order of spins or orbitals brings, so the crystal may be unstable against one.", "Through its 9 O, Sr shares edges with 2 Sr. That count leaves out C.", "The formation energy is relative to fcc Sr (ferromagnetic in r²SCAN+rVV10, unlike the real metal; the moments lower that metal by about 8 meV per Sr atom), H₂ molecules, graphite and O₂ molecules.", "No moments survive from a start with parallel spins.", "The band gap is indirect, from the zone-boundary point k = (0, 0, 0.5) to the zone-boundary point k = (0.5, 0, 0). The least direct gap lies at the zone-boundary point k = (0, 0, 0.5). Here k is in the reciprocal axes of the conventional cell."]}, "run_times": {"relaxation_and_ground_state": ["The learned potential PET-MAD, first guess at the structure, which DFT may not use (36 atoms): 28 s on 4 vCPUs (AMD EPYC).", "r²SCAN+rVV10 single point, 3 runs (36 atoms): from 13 s (36 k-points, spin-polarised) to 17 s (96 k-points) on 16 vCPUs (AMD EPYC), summing to 47 s.", "r²SCAN+rVV10 relaxation, 3 runs (36 atoms): from 13 s (36 k-points, 2 steps) to 27 s (36 k-points, 12 steps) on 16 vCPUs (AMD EPYC), summing to 63 s.", "r²SCAN+rVV10 single point with band energies, 2 runs (36 atoms, 36 k-points): 11 s (bands at 14 k-points) and 22 s (bands at 115 k-points) on 16 vCPUs (AMD EPYC).", "Together these used 40 vCPU-minutes."]}}